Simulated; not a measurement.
{"formula": "Li8SnO6", "space_group": "R-3", "property": "phonon spectrum", "method": {"name": "harmonic phonons by finite displacements in r²SCAN", "program": "The DFT code for the forces and phonopy 4.13 for the interpolation, with our own scripts for the force constants and sums", "known_error": "In our tests of r²SCAN on insulators without moments, the highest optical frequency at Γ, without any longitudinal shift, was typically 1.3% from the measured one (91 crystals) and the entropy at 298 K 1.2% (62), with nine in ten within about 6 and 4%, but one soft polar mode was 30% too low."}, "notes": ["The force constants are from frozen waves at 4 distinct wavevectors, on a superlattice that is at least 10 Å across.", "The LO–TO splitting is from Born charges and ε∞ found by perturbation theory with r²SCAN.", "The optical frequencies at Γ are without the shift of the longitudinal modes.", "The sums over the modes are given whether or not the crystal survives to each temperature, and leave out anharmonicity and thermal expansion.", "An instability between the calculated wavevectors could be missed, as could a weak one to a uniform strain.", "The Debye temperature is that of a Debye spectrum with the same mean frequency, and can lie far from the usual one, which rests on the sound waves.", "The dispersion's lines are in the reciprocal axes of the conventional cell, and run from Γ up to the wave that doubles the primitive cell. A point with * is interpolated, which is least sure for the lowest branches, and can make a real mode imaginary. At ζ = 0 the longitudinal modes have their shift for that direction.", "Wavevectors q are in the reciprocal axes of the conventional cell.", "The values leave out spin–orbit coupling.", "The remaining notes are on the crystal's structure and ground state.", "The gap in r²SCAN is typically 20 to 30% too narrow, by our tests."], "values": {"has_imaginary_modes": false, "highest_frequency_cm-1": 766, "optical_frequencies_at_gamma_cm-1": [201, 201, 208, 237, 237, 249, 263, 263, 295, 295, 310, 310, 319, 363, 372, 372, 396, 403, 403, 420, 421, 421, 448, 455, 475, 475, 482, 482, 535, 535, 538, 540, 563, 563, 564, 610, 623, 623, 623, 639, 639, 648], "highest_longitudinal_frequency_at_gamma_cm-1": 766, "frequencies_at_zone_boundary_cm-1": {"q = (1/2, 0, 1/2)": [104, 133, 160, 173, 180, 213, 233, 245, 249, 254, 277, 293, 307, 313, 320, 332, 361, 361, 372, 376, 390, 402, 408, 418, 418, 441, 441, 474, 490, 490, 507, 523, 526, 533, 541, 563, 581, 596, 598, 602, 631, 643, 684, 687, 749], "q = (0, 0, 3/2)": [127, 127, 161, 161, 171, 171, 246, 246, 248, 248, 285, 285, 294, 312, 350, 350, 363, 363, 370, 393, 407, 407, 422, 422, 427, 458, 484, 484, 494, 499, 499, 523, 523, 550, 550, 551, 563, 600, 610, 610, 618, 643, 643, 672, 707], "q = (0, 1/2, 1)": [127, 142, 167, 181, 201, 207, 222, 229, 250, 255, 278, 280, 285, 309, 342, 343, 348, 354, 388, 388, 391, 401, 407, 408, 435, 437, 460, 485, 493, 500, 507, 509, 517, 528, 543, 553, 570, 585, 602, 630, 630, 651, 665, 678, 752]}, "dispersion_cm-1": {"(ζ, 0, 0)": {"ζ = 0": [0, 0, 0, 201, 201, 208, 237, 249, 249, 263, 295, 295, 303, 310, 319, 330, 363, 372, 372, 396, 403, 415, 420, 421, 421, 448, 455, 475, 482, 482, 498, 535, 535, 538, 540, 563, 564, 610, 612, 623, 623, 639, 639, 648, 766], "ζ = 3/4*": [106, 123, 160, 167, 179, 208, 231, 246, 252, 263, 267, 293, 300, 320, 331, 342, 355, 365, 380, 394, 395, 406, 414, 420, 421, 437, 446, 476, 495, 500, 503, 520, 532, 534, 551, 567, 571, 597, 607, 607, 629, 636, 657, 678, 737], "ζ = 3/2": [127, 142, 167, 181, 201, 207, 222, 229, 250, 255, 278, 280, 285, 309, 342, 343, 348, 354, 388, 388, 391, 401, 407, 408, 435, 437, 460, 485, 493, 500, 507, 509, 517, 528, 543, 553, 570, 585, 602, 630, 630, 651, 665, 678, 752]}, "(ζ, ζ, 0)": {"ζ = 0": [0, 0, 0, 201, 201, 208, 237, 249, 249, 263, 295, 295, 303, 310, 319, 330, 363, 372, 372, 396, 403, 415, 420, 421, 421, 448, 455, 475, 482, 482, 498, 535, 535, 538, 540, 563, 564, 610, 612, 623, 623, 639, 639, 648, 766], "ζ = 1/3*": [121, 144, 155, 174, 193, 209, 224, 233, 258, 263, 268, 280, 290, 306, 327, 340, 353, 367, 374, 384, 391, 402, 413, 424, 424, 435, 450, 481, 490, 494, 495, 518, 524, 535, 540, 563, 581, 582, 593, 618, 628, 651, 679, 683, 753], "ζ = 1/2": [127, 142, 167, 181, 201, 207, 222, 229, 250, 255, 278, 280, 285, 309, 342, 343, 348, 354, 388, 388, 391, 401, 407, 408, 435, 437, 460, 485, 493, 500, 507, 509, 517, 528, 543, 553, 570, 585, 602, 630, 630, 651, 665, 678, 752]}, "(0, 0, ζ)": {"ζ = 0": [0, 0, 0, 201, 201, 208, 237, 237, 255, 263, 263, 295, 295, 310, 310, 360, 372, 372, 396, 403, 403, 411, 420, 421, 421, 455, 475, 475, 482, 482, 490, 535, 535, 540, 558, 563, 563, 610, 619, 623, 623, 639, 639, 648, 723], "ζ = 3/4*": [76, 76, 117, 184, 187, 187, 238, 238, 262, 265, 265, 281, 281, 331, 331, 368, 369, 369, 384, 395, 403, 403, 421, 432, 432, 442, 466, 466, 497, 497, 506, 528, 528, 544, 556, 558, 558, 607, 616, 616, 619, 642, 642, 658, 717], "ζ = 3/2": [127, 127, 161, 161, 171, 171, 246, 246, 248, 248, 285, 285, 294, 312, 350, 350, 363, 363, 370, 393, 407, 407, 422, 422, 427, 458, 484, 484, 494, 499, 499, 523, 523, 550, 550, 551, 563, 600, 610, 610, 618, 643, 643, 672, 707]}}, "density_of_states": {"bin_width_cm-1": 40, "percent_of_modes": [0, 0, 2, 4, 5, 5, 8, 6, 7, 9, 10, 5, 9, 8, 6, 7, 5, 1, 2, 0]}, "mean_frequency_cm-1": 413, "mean_frequency_by_element_cm-1": {"Li": 444, "Sn": 210, "O": 406}, "debye_temperature_of_the_mean_frequency_K": 793, "widest_gap_cm-1": 20, "branch_groups": [{"branches": 44, "range_cm-1": [0, 687], "kinetic_energy_percent": {"Li": 53, "O": 40}}, {"branches": 1, "range_cm-1": [707, 766], "kinetic_energy_percent": {"Li": 55, "O": 45}}], "zero_point_energy_meV_per_atom": 76.9, "vibrational_free_energy_meV_per_atom": {"50 K": 77, "100 K": 76, "200 K": 71, "298 K": 60, "600 K": -9, "1000 K": -155}, "vibrational_entropy_J_per_K_mol_atoms": {"50 K": 0.3, "100 K": 2.1, "200 K": 8.0, "298 K": 14.2, "600 K": 28.7, "1000 K": 40.7}, "isochoric_heat_capacity_J_per_K_mol_atoms": {"50 K": 1.0, "100 K": 4.7, "200 K": 13.0, "298 K": 17.8, "600 K": 22.8, "1000 K": 24.1}, "isochoric_specific_heat_at_298_K_J_per_g_K": 0.991, "mean_on_site_force_constant_N_per_m": {"Li": 90, "Sn": 440, "O": 176}, "rms_displacement_along_one_axis_at_298_K_Å": {"Li": 0.107, "Sn": 0.058, "O": 0.079}, "rms_displacement_along_one_axis_at_0_K_Å": {"Li": 0.081, "Sn": 0.03, "O": 0.056}, "rms_displacement_by_axis_at_298_K_Å": {"Li": {"c": 0.106, "perpendicular to c": 0.107}, "Sn": {"c": 0.057, "perpendicular to c": 0.058}, "O": {"c": 0.079, "perpendicular to c": 0.078}}}, "structure": {"cell": {"a": 5.44, "c": 15.24}, "sites": [["Li", "6c", 0, 0, 0.3449], ["Li", "18f", -0.0195, 0.3552, 0.1205], ["Sn", "3a", 0, 0, 0], ["O", "18f", -0.0125, 0.3039, 0.9188]], "relaxed_in": "r²SCAN", "starting_structure": "a measured one from the Crystallography Open Database"}, "ground_state": {"method": "r²SCAN", "program": "dft", "energy_above_hull_meV_per_atom": 0, "magnetic_order": "none"}, "notes_on_the_results": {"notes": ["The zone's boundary is listed only where a wave doubles the cell. The softest mode there has 53% of its kinetic energy on Sn, 28% on O and 19% on Li. Li moves furthest."]}, "run_times": {"this_property": ["r²SCAN single point, 17 runs (15 atoms, 128 k-points): 8 to 21 s each on 4 vCPUs (AMD EPYC), summing to 4.7 min.", "r²SCAN single point, 56 runs (30 atoms, 64 k-points): 7 to 22 s each on 16 vCPUs (AMD EPYC), summing to 11 min.", "r²SCAN DFPT permittivity and Born charges with their ground state (15 atoms, 81 k-points, further k-points of its own for the field's response): 9 s on 16 vCPUs (AMD EPYC).", "phonopy, phonon spectrum and thermal properties from given force constants (15 atoms): 24 s on 4 vCPUs (Intel Xeon).", "phonopy, phonon density of states from given force constants (15 atoms): 11 s on 4 vCPUs (Intel Xeon).", "phonopy, phonon dispersion from given force constants (15 atoms): 1 s on 4 vCPUs (Intel Xeon).", "Together these used 3.3 vCPU-hours."]}}